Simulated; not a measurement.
{"formula": "RbAgMnTe2", "space_group": "Cmme", "property": "electric field gradients and quadrupole couplings", "method": {"name": "r²SCAN+rVV10", "program": "dft", "known_error": "In our tests on 74 crystals, none a known magnet or with a U, 83 quadrupole couplings lay typically 10% from the measured ones, but small ones can be far off, and in four salts with nearly degenerate d orbitals Fe's Mössbauer splittings were mostly 1.6 to 3 times too large."}, "notes": ["The gradients are for atoms at rest. Vzz is the tensor's principal value of largest size. A coupling is the size of eQVzz/h, for the isotope's tabulated quadrupole moment Q (Stone, IAEA, INDC(NDS)-0833, 2021).", "Spin–orbit coupling is left out, which can move the gradients at and beside Te. In our tests it moved some heavy elements' by next to nothing, and Bi's in Bi₂Se₃ by over half.", "The gradients are those of the magnetic state, whose order, uneven filling of the orbitals or slight distortion can give a site a gradient or an asymmetry that the structure's symmetry forbids. Where it makes a site's atoms differ, the largest is given. An NQR line leaves out the hyperfine field of that order, which would split it.", "The remaining notes are on the crystal's structure and ground state.", "Without a U, the gap in r²SCAN+rVV10 of a compound with moments on an open d shell can be several times too narrow.", "r²SCAN+rVV10 can choose the wrong magnetic order, or give one to a crystal that really has none."], "structure": {"cell": {"a": 6.238, "b": 15.231, "c": 6.741}, "sites": [["Rb", "4g", 0, 0.25, 0.2316], ["Ag", "4c", 0, 0, 0], ["Mn", "4b", 0.25, 0, 0.5], ["Te", "8m", 0, 0.1151, 0.7091]], "relaxed_in": "r²SCAN+rVV10", "starting_structure": "a calculated one from the Alexandria database"}, "values": {"sites": {"Rb": {"Vzz_1e21_V_per_m2": 1.79, "asymmetry": 0.22, "isotope": "87Rb", "quadrupole_coupling_size_MHz": 5.77, "highest_NQR_line_MHz": 2.91}, "Ag": {"Vzz_1e21_V_per_m2": -17.7, "asymmetry": 0.31}, "Mn": {"Vzz_1e21_V_per_m2": 2.45, "asymmetry": 0.26, "Vzz_axis": "along c", "isotope": "55Mn", "quadrupole_coupling_size_MHz": 19.6, "highest_NQR_line_MHz": 5.79}, "Te": {"Vzz_1e21_V_per_m2": -9.34, "asymmetry": 0.58}}}, "ground_state": {"method": "r²SCAN+rVV10", "program": "dft", "energy_above_hull_meV_per_atom": 41, "magnetic_order": "antiferromagnetic"}, "notes_on_the_results": {"notes": ["By Löwdin's projections, Mn's d orbitals hold 5.45 electrons, and dxy + dx²−y² − (dxz + dyz)/2 − dz² is +0.04, with z along the axis of Vzz. These counts move charge from anions to cations, so they compare only between sites with like neighbours, and to about 0.03 electron. A positive imbalance makes Vzz more positive, but uneven p orbitals, which aren't counted, often outweigh it."]}, "run_times": {"this_property": ["r²SCAN+rVV10 single point with electric field gradients (20 atoms, 81 k-points, spin-polarised): 32 s on 16 vCPUs (Intel Xeon).", "r²SCAN+rVV10 single point (20 atoms, 81 k-points, spin-polarised): 56 s on 16 vCPUs (Intel Xeon).", "Together these used 23 vCPU-minutes."]}}